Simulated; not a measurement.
{"material": "P6/mmm YSi₂(10-11) on P6₃/mmc Mg(0001)", "family": "joints between two conductors", "design": {"substrate": "Mg", "film": "YSi2 P6/mmm", "fit": 1}, "method": "One abrupt interface between two stoichiometric slabs in vacuum, at 0 K, with the film strained to the substrate. Indices are on the axes of each space group's standard setting. Each crystal was relaxed beforehand in r²SCAN+rVV10 in VASP. The learned potential PET-MAD ranked its faces and endings, and with D3 chose the arrangement, and but for magnetic metals and some other magnets set the film's thinning and inner displacements and each slab's far face, which DFT holds as they are. r²SCAN+rVV10 in our DFT code (PAW, 480 eV, dipole correction) relaxed up to 6 Å on each side of the interface, and the same atoms of each slab alone, for up to three pairs of endings. The values are those of the pair with the highest work of separation less the cost of its two cuts, which is the potential's less what the bare slabs gain in DFT.", "check_against_measurements": {"summary": "The works were compared with published values for 30 pairs. The 6 pairs of solid elements, whose values rest on estimated surface energies, were 0.27 J/m² off (root mean square), but the 24 of a metal on a carbide, nitride or boride, mostly measured as liquid drops and then raised by 28% (the median by which the solid metals' calculated surface energies exceed their liquids' measured surface tensions), were 1.3 J/m² too high on average, and their differences hardly beat predicting none (1.15 against 1.26 J/m²). The work functions of 41 faces, nearly all of elements, were 0.31 eV off, and 0.11 eV too low on average. Works between other compounds, and the distance, are unchecked. About a fifth of the library was added after this comparison: most of its magnets, ordered alloys and semimetals, every crystal of over 24 atoms, and those with Pr, Nd or a noble gas.", "properties": {"work of separation": {"bar": "missed, with an error in a change of 1.18 J/m², against a bar of 0.45 and 1.44 for predicting no change", "least_change_taken_as_resolved": "1.45 J/m²"}, "contact potential": {"bar": "missed, with an error in a change of 0.41 eV, against a bar of 0.30 and 0.82 for predicting no change", "least_change_taken_as_resolved": "0.45 eV"}}}, "warnings": ["Nothing tests how far the two crystals would react in time, or whether this interface could be grown. Other faces, endings or oxygen contents can give very different values."], "substrate": {"formula": "Mg", "space_group": "P6_3/mmc", "lattice_lengths_A": [3.142, 3.142, 5.236], "face": "(0001)", "cells_in_the_ending": 1, "outer_planes_before_relaxing": "Mg, Mg at 2.6 Å", "bare_work_function_eV": 3.83}, "film": {"formula": "YSi2", "space_group": "P6/mmm", "lattice_lengths_A": [4.067, 4.067, 3.975], "face": "(10-11)", "cells_in_the_ending": 1, "outer_planes_before_relaxing": "Si, Y at 0.4 Å, Si at 0.9 Å, Si at 2.6 Å", "on_the_relaxed_bare_face": "each element's outermost atom lies at a depth of 0.0 Å for Si and 0.6 Å for Y", "note": "The lattice lengths are the unstrained crystal's, and the bare levels the strained film's.", "bare_work_function_eV": 4.1}, "fit": "3 cells of YSi₂(10-11) on 8 of Mg(0001), with [01-1-1] along [5-4-10], in 68.4 Å² and 85 atoms; the film is strained by +3.0% and +2.5% in the plane and −1.8% along its normal", "values": {"work_of_separation_J_per_m2": 1.39, "shortest_distance_across_A": 2.68, "contact_potential_eV": 0.27}, "standard_errors": {}, "definitions": {"work_of_separation_J_per_m2": "The energy to part the interface into two relaxed slabs, with the film still strained.", "shortest_distance_across_A": "The shortest distance between an atom of the substrate and one of the film.", "contact_potential_eV": "The film's work function less the substrate's, on the bare faces that join."}, "search": ["the learned potential PET-MAD, with D3's dispersion, relaxed 32 placings, and has a work of separation of 1.53 J/m² for this one", "Mg ends, before relaxing and in one cell of its face, in Mg, Mg at 2.6 Å", "YSi₂ ends, before relaxing and in one cell of its face, in Si, Y at 0.4 Å, Si at 0.9 Å, Si at 2.6 Å"], "other_endings": [], "bonding": "shortest distance across 2.68 Å (Si–Mg, the film's atom first); contacts within 1.17 times their covalent radii and 0.7 Å of both atoms' shortest: Si–Mg 11.7 per nm² at 2.68–2.87 Å, Y–Mg 7.3 per nm² at 3.23–3.39 Å", "structure": {"cell_A": [[-1.571, 8.163, 0.0], [-7.854, -2.721, 0.0], [0.0, 0.0, 38.4]], "symbols": "Mg Mg Mg Mg Mg Mg Mg Mg Mg Mg Mg Mg Mg Mg Mg Mg Mg Mg Mg Mg Mg Mg Mg Mg Mg Mg Mg Mg Mg Mg Mg Mg Mg Mg Mg Mg Mg Mg Mg Mg Si Y Si Si Y Si Si Y Si Si Y Si Si Y Si Si Y Si Si Y Si Si Y Si Si Y Si Si Y Si Si Y Si Si Y Si Si Y Si Si Y Si Si Y Si", "substrate_atoms": 40, "positions_from_the_learned_potential_A": [[-4.71, 0.91, 7.26], [-6.28, 1.81, 9.88], [-4.71, 0.91, 12.47], [-6.28, 1.85, 15.07], [-4.67, 0.93, 17.5], [-6.28, 3.63, 7.26], [-7.85, 4.53, 9.88], [-6.28, 3.63, 12.47], [-7.84, 4.53, 15.12], [-6.3, 3.64, 18.02], [-1.57, 0.91, 7.26], [-3.14, 1.81, 9.88], [-1.57, 0.91, 12.47], [-3.13, 1.81, 14.98], [-1.53, 0.89, 17.52], [-3.14, 3.63, 7.26], [-4.71, 4.53, 9.88], [-3.14, 3.63, 12.47], [-4.74, 4.52, 15.07], [-3.14, 3.58, 17.5], [-4.71, 6.35, 7.26], [-4.71, -0.91, 9.88], [-4.71, 6.35, 12.47], [-4.7, -0.92, 15.05], [-4.71, 6.34, 17.7], [-6.28, -1.81, 7.26], [-7.85, -0.91, 9.88], [-6.28, -1.81, 12.47], [-7.84, -0.88, 15.04], [-6.32, -1.73, 17.59], [-7.85, 0.91, 7.26], [-1.57, 4.53, 9.88], [-7.85, 0.91, 12.47], [-1.55, 4.54, 15.05], [-7.84, 0.92, 17.71], [-1.57, 6.35, 7.26], [-3.14, 7.25, 9.88], [-1.57, 6.35, 12.47], [-3.16, 7.23, 15.04], [-1.66, 6.35, 17.6], [-8.02, 4.65, 31.14], [-7.15, 1.73, 30.51], [-2.0, 6.01, 30.39], [-5.32, 3.08, 28.46], [-8.06, 4.67, 28.04], [-7.06, 1.67, 27.62], [-8.47, 2.48, 25.9], [-5.41, 3.13, 25.48], [-8.1, 4.68, 25.05], [-0.09, 0.06, 23.34], [-8.52, 2.5, 22.91], [-5.44, 3.16, 22.54], [-6.78, 3.94, 20.78], [-3.74, 4.64, 20.46], [-8.56, 2.58, 19.84], [-4.35, 0.12, 31.14], [-5.06, 5.35, 30.51], [-6.19, -1.24, 30.39], [-3.23, 6.71, 28.46], [-4.39, 0.13, 28.04], [-4.96, 5.3, 27.62], [-6.38, 6.11, 25.9], [-3.31, 6.76, 25.48], [-4.43, 0.15, 25.05], [-5.86, 0.94, 23.35], [-6.42, 6.15, 22.91], [-3.43, 6.85, 22.48], [-3.13, -0.56, 20.59], [-0.07, 0.05, 20.43], [-6.5, 6.16, 19.84], [-2.26, 3.74, 31.14], [-1.39, 0.82, 30.51], [-4.1, 2.38, 30.39], [-7.41, -0.54, 28.46], [-2.3, 3.76, 28.04], [-1.3, 0.76, 27.62], [-2.71, 1.57, 25.9], [-7.5, -0.5, 25.48], [-2.34, 3.78, 25.05], [-3.73, 4.63, 23.35], [-2.79, 1.62, 22.86], [-7.63, -0.44, 22.48], [-1.06, 3.01, 20.6], [-5.88, 0.94, 20.46], [-2.97, 1.73, 19.68]], "relaxed_positions_A": [[-4.71, 0.91, 7.26], [-6.28, 1.81, 9.88], [-4.71, 0.91, 12.47], [-6.3, 1.85, 15.09], [-4.67, 0.92, 17.52], [-6.28, 3.63, 7.26], [-7.85, 4.53, 9.88], [-6.28, 3.63, 12.47], [-7.86, 4.54, 15.1], [-6.29, 3.64, 18.07], [-1.57, 0.91, 7.26], [-3.14, 1.81, 9.88], [-1.57, 0.91, 12.47], [-3.15, 1.82, 14.98], [-1.54, 0.89, 17.55], [-3.14, 3.63, 7.26], [-4.71, 4.53, 9.88], [-3.14, 3.63, 12.47], [-4.76, 4.53, 15.09], [-3.13, 3.59, 17.52], [-4.71, 6.35, 7.26], [-4.71, -0.91, 9.88], [-4.71, 6.35, 12.47], [-4.73, -0.91, 15.04], [-4.7, 6.35, 17.74], [-6.28, -1.81, 7.26], [-7.85, -0.91, 9.88], [-6.28, -1.81, 12.47], [-7.86, -0.86, 15.04], [-6.31, -1.74, 17.61], [-7.85, 0.91, 7.26], [-1.57, 4.53, 9.88], [-7.85, 0.91, 12.47], [-1.57, 4.55, 15.04], [-7.85, 0.9, 17.75], [-1.57, 6.35, 7.26], [-3.14, 7.25, 9.88], [-1.57, 6.35, 12.47], [-3.18, 7.24, 15.04], [-1.65, 6.34, 17.61], [-8.14, 4.72, 31.21], [-7.27, 1.8, 30.57], [-2.12, 6.09, 30.45], [-5.44, 3.16, 28.52], [-8.18, 4.74, 28.1], [-7.18, 1.74, 27.69], [-8.59, 2.55, 25.97], [-5.53, 3.2, 25.54], [-8.22, 4.76, 25.12], [-0.12, 0.08, 23.35], [-8.56, 2.53, 22.95], [-5.47, 3.17, 22.59], [-6.79, 3.93, 20.83], [-3.76, 4.63, 20.51], [-8.56, 2.55, 19.88], [-4.47, 0.19, 31.21], [-5.17, 5.43, 30.57], [-6.31, -1.17, 30.45], [-3.34, 6.79, 28.52], [-4.51, 0.21, 28.1], [-5.08, 5.37, 27.69], [-6.5, 6.18, 25.97], [-3.43, 6.83, 25.54], [-4.55, 0.22, 25.12], [-5.91, 0.96, 23.36], [-6.46, 6.17, 22.95], [-3.44, 6.86, 22.51], [-3.11, -0.55, 20.62], [-0.07, 0.06, 20.47], [-6.47, 6.16, 19.87], [-2.38, 3.82, 31.21], [-1.51, 0.89, 30.57], [-4.22, 2.46, 30.45], [-7.53, -0.47, 28.52], [-2.42, 3.83, 28.1], [-1.42, 0.84, 27.69], [-2.83, 1.65, 25.97], [-7.62, -0.42, 25.54], [-2.46, 3.85, 25.12], [-3.77, 4.66, 23.36], [-2.8, 1.63, 22.93], [-7.65, -0.43, 22.51], [-1.07, 2.99, 20.62], [-5.88, 0.96, 20.51], [-2.99, 1.74, 19.69]], "largest_force_eV_per_A": 0.017}, "run_times": ["structure search with the learned potential PET-MAD and D3 (85 atoms): 79 s on 16 vCPUs (AMD EPYC).", "r²SCAN+rVV10 relaxation of a slab in our DFT code, 3 runs (40 to 85 atoms): 48 to 92 s each on 16 vCPUs (Intel Xeon).", "r²SCAN+rVV10 single point of a slab in our DFT code, 3 runs (40 to 85 atoms): 22 to 94 s each on 16 vCPUs (Intel Xeon)."]}